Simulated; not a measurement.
{"molecule": "NiCp2", "what": "The cross section and rate for the ionisation of bis(cyclopentadienyl)nickel by electrons, with its polarisability, in the gas", "formula": "C10H10Ni", "ligands": {"Cp": "cyclopentadienyl"}, "about": "Each species is calculated as one molecule in vacuum, in its lowest form found. Molecules are chosen to fill series, and some have never been made.", "series": ["The ions of MCp2, in the gas", "The ions of NiCpX, in the gas", "The ions of NiX2, in the gas", "The ions of NiCp₂₋ₙ(allyl)ₙ, in the gas", "The ions of NiCp₂₋ₙHₙ, in the gas", "The ions of NiCp₂₋ₙFₙ, in the gas", "The ions of NiCp₂₋ₙ(OH)ₙ, in the gas"], "method": {"structure": "The lowest form found of the neutral, a triplet, from starts that the learned potential OrbMol-v2 proposed. It was relaxed in ωB97X-D3(BJ), in PySCF.", "cross_section": "The binary-encounter-Bethe (BEB) model of Kim and Rudd (Phys. Rev. A 50, 3954), a formula with no fitted constant, on the binding and kinetic energies of Hartree–Fock orbitals from PySCF 2.15.1. Those are in def2-TZVP. The level with the largest share (83%) of the orbital that ωB97X-D3(BJ)'s ion lacks is moved to ωB97M-V's vertical ionisation energy, as is any that lies above that, and the others keep Hartree–Fock's energies, which are often too deep. The rates depend strongly on those levels, so they're rougher than the peak. It's the total over all the ions that a collision gives, but leaves out excitation followed by autoionisation. Orbitals of like energies are listed together. Atoms beyond Ne have that basis uncontracted, and SBKJC core potentials, after Huo and Kim (Chem. Phys. Lett. 319, 576). Ionisation from those cores is left out.", "on_G₀W₀'s_levels": "The same sum, on ωB97X-D3(BJ)'s orbitals in that basis, with their binding energies from PySCF's G₀W₀ (density-fitted, by analytic continuation), and with no level moved. Each estimates a band of the photoelectron spectrum, without spin–orbit coupling, though beyond about 20 eV a real band often breaks up into satellites. Levels that DFT puts deeper than 40 eV only keep DFT's energies, and are marked so. A level's make-up is Löwdin's, in the free atoms' orbitals. Each spin has levels of its own, which only roughly stand for the ion's multiplets.", "dipole_and_polarisability": "ωB97M-V without its VV10 term, in PySCF, with all electrons in x2c-TZVPPall and diffuse functions. The polarisability is the electronic part alone, from the dipole in small static fields."}, "checks_against_measurements": ["On 1 measured peak cross section of a transition metal's compound, BEB on Hartree–Fock's levels is off by 0.30 Å² (2.0%), but that is too few to judge. BEB on G₀W₀'s levels is off by 9.7%.", "The rates, and the cross sections away from the peak, aren't checked.", "On 23 measured first photoelectron bands of transition metals' compounds (mostly closed shells), G₀W₀ is off by a mean of 0.25 eV (2.6%) and at most 0.7 eV, which passes the limit of 5% that was set beforehand. Their deeper levels aren't checked.", "On 16 measured polarisabilities (of hydrides, halides, three metallocenes and OsO4), ωB97M-V is off by a mean of 0.31 Å³ (3.6%), which passes the limit of 6% that was set beforehand, as do its trends. It had no case like this one, so this counts as unchecked."], "doubts": ["Some of these results are doubtful; see the notes after them."], "vertical_ionisation_energy_eV": {"ωB97M-V": 6.92, "PBE0-D3(BJ)": 6.77, "r²SCAN-D4": 6.45, "B2GP-PLYP-D3(BJ)": 6.96}, "Hartree–Fock_orbitals_[binding_eV,kinetic_eV,electrons]": [[7.5, 45.7, 2, "moved to the ionisation energy"], [8.8, 39.1, 2], [9.4, 27.6, 4], [14.1, 27.1, 2], [14.1, 61.6, 2], [14.2, 37.5, 6], [14.7, 42.5, 2], [15.0, 34.1, 6], [15.2, 57.0, 1], [15.2, 201.8, 2], [15.5, 32.9, 1], [16.8, 171.2, 1], [17.6, 227.4, 2], [17.9, 149.6, 1], [19.1, 26.1, 2], [19.6, 58.1, 1], [20.0, 36.8, 6], [20.1, 112.2, 1], [20.3, 49.1, 2], [20.5, 231.0, 2], [26.1, 41.1, 6], [26.3, 49.5, 2], [32.0, 38.1, 4], [85.5, 125.4, 3], [91.8, 127.4, 2], [94.1, 127.9, 1], [132.1, 66.1, 1], [138.1, 66.9, 1], [305.5, 435.9, 20]], "BEB_cross_section_Å²": {"8 eV": 0.266, "10 eV": 1.16, "12 eV": 2.59, "15 eV": 4.62, "20 eV": 9.23, "30 eV": 16.4, "50 eV": 22.6, "70 eV": 24.1, "100 eV": 23.6, "200 eV": 19.2, "500 eV": 11.6, "1000 eV": 7.13}, "its_peak": {"eV": 76, "Å²": 24.1}, "BEB_rate_coefficient_for_Maxwellian_electrons_m³_per_s": {"kT = 2 eV": {"value": 1.4e-15, "with_the_methods'_highest_and_lowest_ionisation_energies": [1.4e-15, 1.7e-15]}, "kT = 3 eV": {"value": 7.8e-15, "with_the_methods'_highest_and_lowest_ionisation_energies": [7.7e-15, 8.8e-15]}, "kT = 5 eV": {"value": 3.9e-14, "with_the_methods'_highest_and_lowest_ionisation_energies": [3.9e-14, 4.1e-14]}, "kT = 10 eV": {"value": 1.8e-13, "with_the_methods'_highest_and_lowest_ionisation_energies": [1.7e-13, 1.8e-13]}}, "on_G₀W₀'s_levels": {"G₀W₀_levels_[binding_eV,kinetic_eV,electrons,make-up]": [[6.9, 78.5, 2, "87% C 2p"], [8.7, 220.5, 2, "94% Ni 3d"], [8.8, 29.0, 2, "98% C 2p"], [9.0, 73.8, 2, "70% C 2p, 28% Ni 3d"], [9.2, 29.5, 2, "98% C 2p"], [9.5, 221.0, 1, "91% Ni 3d"], [10.0, 226.7, 2, "93% Ni 3d"], [10.5, 224.7, 1, "90% Ni 3d"], [11.8, 128.8, 2, "44% C 2p, 41% Ni 3d"], [12.5, 28.1, 1, "94% C 2p"], [12.8, 28.1, 1, "95% C 2p"], [13.0, 37.8, 6, "78% C 2p"], [13.0, 43.0, 2, "74% C 2p"], [13.5, 117.2, 2, "44% Ni 3d, 39% C 2p"], [13.7, 35.9, 6, "69% C 2p, 27% H 1s"], [13.9, 29.8, 2, "85% C 2p"], [17.3, 26.6, 2, "57% C 2p, 30% H 1s"], [17.5, 31.0, 2, "54% C 2p, 29% H 1s"], [17.8, 37.1, 8, "48% C 2p, 25% C 2s"], [22.3, 42.6, 8, "55% C 2s, 30% C 2p"], [26.9, 38.7, 4, "63% C 2s, 26% C 2p"], [73.2, 125.0, 3, "100% Ni 3p", "DFT's"], [75.7, 126.3, 3, "100% Ni 3p", "DFT's"], [114.2, 65.8, 1, "98% Ni 3s", "DFT's"], [116.6, 66.3, 1, "98% Ni 3s", "DFT's"], [279.7, 435.4, 20, "99% C 1s", "DFT's"]], "BEB_cross_section_Å²": {"8 eV": 0.177, "10 eV": 1.03, "12 eV": 2.44, "15 eV": 5.41, "20 eV": 11.0, "30 eV": 19.4, "50 eV": 26.4, "70 eV": 28.0, "100 eV": 27.5, "200 eV": 22.4, "500 eV": 13.7, "1000 eV": 8.45}, "its_peak": {"eV": 76, "Å²": 28.0}, "BEB_rate_coefficient_for_Maxwellian_electrons_m³_per_s": {"kT = 2 eV": 1.4e-15, "kT = 3 eV": 8.2e-15, "kT = 5 eV": 4.4e-14, "kT = 10 eV": 2e-13}, "agreement": "Its first level, at 6.90 eV, is within 1% of ωB97M-V's vertical ionisation energy. Its peak is 16% above that on Hartree–Fock's levels, and its rate at kT = 3 eV is 6% above theirs."}, "in_ωB97M-V": {"dipole_moment_D": 0.0, "mean_polarisability_Å³": 19.1}, "atoms_in_ωB97X-D3(BJ)_Å": "Ni 0.000 0.000 0.000; C 2.032 0.714 -0.428; C 2.101 -0.317 0.551; C 1.592 -1.512 -0.032; C 1.207 -1.219 -1.371; C 1.479 0.157 -1.616; H 2.336 1.751 -0.289; H 2.468 -0.208 1.571; H 1.498 -2.478 0.465; H 0.770 -1.922 -2.080; H 1.285 0.692 -2.545; C -2.158 -0.349 -0.208; C -1.887 1.026 -0.456; C -1.332 1.586 0.730; C -1.260 0.556 1.710; C -1.770 -0.640 1.130; H -2.577 -1.058 -0.922; H -2.061 1.555 -1.393; H -1.008 2.618 0.861; H -0.867 0.660 2.722; H -1.840 -1.611 1.621", "notes_on_the_results": {"doubts": ["ωB97M-V's vertical ionisation energy is 0.42 eV (6%) above the measured value that our check had for this molecule. Either may be at fault.", "In the reference determinant of B2GP-PLYP-D3(BJ), NiCp2⁺ at the neutral's structure is a mixture of spins (⟨S²⟩ is 1.41, against 0.75 for a pure doublet), which makes B2GP-PLYP-D3(BJ) less sure."]}, "run_times": ["ωB97X-D3(BJ) relaxations of a neutral species, with its vibrations, and its single points in four functionals and with spin–orbit coupling, and its ions at that structure, its Hartree–Fock orbitals and its dipole in small fields, in PySCF (21 atoms): 1,640 s on 16 vCPUs (Intel Xeon).", "ωB97X-D3(BJ) single points of a neutral and its cation, with the neutral's Hartree–Fock orbitals and G0W0 levels, in PySCF (21 atoms): 448 s on 16 vCPUs (AMD EPYC)."]}